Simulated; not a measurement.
{"material": "P6/mmm YCu₅(10-10) on Pmmn Cu₃Ge(001)", "family": "joints between two conductors", "design": {"substrate": "Cu3Ge", "film": "YCu5", "fit": 1}, "method": "One abrupt interface between two stoichiometric slabs in vacuum, at 0 K, with the film strained to the substrate. Indices are on the axes of each space group's standard setting. Each crystal was relaxed beforehand in r²SCAN+rVV10 in VASP. The learned potential PET-MAD ranked its faces and endings, and with D3 chose the arrangement, and but for magnetic metals and some other magnets set the film's thinning and inner displacements and each slab's far face, which DFT holds as they are. r²SCAN+rVV10 in our DFT code (PAW, 480 eV, dipole correction) relaxed up to 6 Å on each side of the interface, and the same atoms of each slab alone, for up to three pairs of endings. The values are those of the pair with the highest work of separation less the cost of its two cuts, which is the potential's less what the bare slabs gain in DFT.", "check_against_measurements": {"summary": "The works were compared with published values for 30 pairs. The 6 pairs of solid elements, whose values rest on estimated surface energies, were 0.27 J/m² off (root mean square), but the 24 of a metal on a carbide, nitride or boride, mostly measured as liquid drops and then raised by 28% (the median by which the solid metals' calculated surface energies exceed their liquids' measured surface tensions), were 1.3 J/m² too high on average, and their differences hardly beat predicting none (1.15 against 1.26 J/m²). The work functions of 41 faces, nearly all of elements, were 0.31 eV off, and 0.11 eV too low on average. Works between other compounds, and the distance, are unchecked. About a fifth of the library was added after this comparison: most of its magnets, ordered alloys and semimetals, every crystal of over 24 atoms, and those with Pr, Nd or a noble gas.", "properties": {"work of separation": {"bar": "missed, with an error in a change of 1.18 J/m², against a bar of 0.45 and 1.44 for predicting no change", "least_change_taken_as_resolved": "1.45 J/m²"}, "contact potential": {"bar": "missed, with an error in a change of 0.41 eV, against a bar of 0.30 and 0.82 for predicting no change", "least_change_taken_as_resolved": "0.45 eV"}}}, "warnings": ["Nothing tests how far the two crystals would react in time, or whether this interface could be grown. Other faces, endings or oxygen contents can give very different values."], "substrate": {"formula": "Cu3Ge", "space_group": "Pmmn", "lattice_lengths_A": [4.158, 5.218, 4.519], "face": "(001)", "cells_in_the_ending": 1, "outer_planes_before_relaxing": "CuGe, Cu₂ at 0.8 Å, Cu₂ at 2.3 Å, CuGe at 3.0 Å", "on_the_relaxed_bare_face": "each element's outermost atom lies at a depth of 0.0 Å for Ge and 0.1 Å for Cu", "bare_work_function_eV": 4.69}, "film": {"formula": "YCu5", "space_group": "P6/mmm", "lattice_lengths_A": [4.995, 4.995, 4.01], "face": "(10-10)", "cells_in_the_ending": 1, "outer_planes_before_relaxing": "YCu, Cu at 1.4 Å, Cu₂ at 2.2 Å, Cu at 2.9 Å", "on_the_relaxed_bare_face": "each element's outermost atom lies at a depth of 0.0 Å for Cu and 0.1 Å for Y", "note": "The lattice lengths are the unstrained crystal's, and the bare levels the strained film's.", "bare_work_function_eV": 3.42}, "fit": "1 cell of YCu₅(10-10) on 1 of Cu₃Ge(001), with [0001] along [100], in 21.7 Å² and 42 atoms; the film is strained by +4.5% and +3.7% in the plane and −3.4% along its normal", "values": {"work_of_separation_J_per_m2": 2.93, "shortest_distance_across_A": 2.4, "contact_potential_eV": -1.28}, "standard_errors": {"work_of_separation_J_per_m2": 0.02, "contact_potential_eV": 0.07, "shortest_distance_across_A": 0.02}, "definitions": {"work_of_separation_J_per_m2": "The energy to part the interface into two relaxed slabs, with the film still strained.", "shortest_distance_across_A": "The shortest distance between an atom of the substrate and one of the film.", "contact_potential_eV": "The film's work function less the substrate's, on the bare faces that join.", "standard_errors": "Rough allowances for tied endings, a field in a slab, charge in r²SCAN's bands or a semimetal's gap on the k-mesh. They aren't statistical, and leave out the method's own error."}, "search": ["the learned potential PET-MAD, with D3's dispersion, relaxed 32 placings of 4 pairs of endings, and has a work of separation of 3.26 J/m² for this one", "Cu₃Ge ends, before relaxing and in one cell of its face, in CuGe, Cu₂ at 0.8 Å, Cu₂ at 2.3 Å, CuGe at 3.0 Å", "YCu₅ ends, before relaxing and in one cell of its face, in YCu, Cu at 1.4 Å, Cu₂ at 2.2 Å, Cu at 2.9 Å"], "other_endings": ["in the same DFT with Cu₃Ge ending in Cu₂, CuGe at 0.8 Å, CuGe at 2.3 Å, which ranks 0.03 J/m² behind: contact potential −1.15 eV and work of separation 2.98 J/m², with a bare work function of 4.56 eV for Cu₃Ge and Cu–Cu nearest across (its joined cell's furthest atom, of Cu, moved 1.31 Å; less sure, for a rearranged joined cell)", "in the same DFT with YCu₅ ending in Cu, Cu₂ at 0.7 Å, Cu at 1.4 Å, YCu at 2.9 Å, which ranks 0.35 J/m² behind: contact potential −0.30 eV and work of separation 2.59 J/m², with a bare work function of 4.40 eV for YCu₅ and Cu–Cu nearest across (its joined cell's furthest atom, of Cu, moved 0.24 Å)", "another pair of endings ties with the first, in this ranking or in the potential's alone, so its values could have come first"], "bonding": "shortest distance across 2.40 Å (Cu–Ge, the film's atom first); contacts within 1.17 times their covalent radii and 0.7 Å of both atoms' shortest: Cu–Ge 4.6 per nm² at 2.40 Å, Cu–Cu 18.4 per nm² at 2.44–2.98 Å, Y–Cu 13.8 per nm² at 2.84–3.12 Å", "structure": {"cell_A": [[4.158, 0.0, 0.0], [0.0, 5.218, 0.0], [0.0, 0.0, 38.4]], "symbols": "Cu Ge Cu Cu Cu Cu Ge Cu Cu Ge Cu Cu Cu Cu Ge Cu Cu Ge Cu Cu Cu Cu Ge Cu Cu Cu Cu Cu Y Cu Cu Cu Cu Cu Y Cu Cu Cu Cu Cu Y Cu", "substrate_atoms": 24, "positions_from_the_learned_potential_A": [[2.08, 2.61, 6.95], [2.08, 0.0, 6.86], [0.0, 1.28, 7.54], [4.16, 3.94, 7.54], [2.08, 1.28, 9.09], [2.08, 3.94, 9.09], [0.0, 2.61, 9.75], [4.16, 0.0, 9.79], [2.08, 2.61, 11.27], [2.08, 5.22, 11.35], [0.0, 1.3, 12.02], [0.0, 3.92, 12.02], [2.08, 1.31, 13.5], [2.08, 3.91, 13.5], [0.0, 2.61, 14.19], [4.16, 5.2, 14.25], [2.08, 2.7, 15.72], [2.08, 5.21, 15.79], [4.16, 1.34, 16.39], [4.15, 3.94, 16.58], [2.08, 1.35, 17.84], [2.08, 4.0, 18.94], [0.0, 2.58, 18.64], [0.0, 0.15, 18.68], [2.07, 1.32, 31.54], [4.15, 0.1, 30.88], [4.15, 2.54, 30.88], [2.07, 3.93, 30.4], [2.06, 1.32, 28.9], [4.15, 3.93, 28.91], [2.07, 3.93, 27.55], [4.15, 2.62, 26.83], [4.15, 0.01, 26.83], [2.07, 1.32, 26.1], [2.06, 3.93, 24.76], [4.15, 1.32, 24.76], [2.07, 1.32, 23.45], [4.15, 0.03, 22.68], [4.15, 2.64, 22.71], [2.07, 3.97, 21.98], [2.08, 1.35, 20.67], [4.15, 3.93, 20.62]], "relaxed_positions_A": [[2.08, 2.61, 6.95], [2.08, 0.0, 6.86], [0.0, 1.28, 7.54], [4.16, 3.94, 7.54], [2.08, 1.28, 9.09], [2.08, 3.94, 9.09], [0.0, 2.61, 9.75], [4.16, 0.0, 9.79], [2.08, 2.61, 11.27], [2.08, 5.22, 11.35], [0.0, 1.3, 12.02], [0.0, 3.92, 12.02], [2.08, 1.31, 13.5], [2.08, 3.91, 13.5], [-0.0, 2.6, 14.24], [4.16, 5.2, 14.27], [2.08, 2.65, 15.7], [2.08, 5.19, 15.89], [4.16, 1.33, 16.46], [4.16, 3.9, 16.61], [2.08, 1.43, 17.89], [2.07, 4.0, 19.09], [-0.0, 2.6, 18.75], [-0.0, 0.13, 18.69], [2.07, 1.37, 31.66], [4.15, 0.15, 30.99], [4.15, 2.59, 30.99], [2.07, 3.98, 30.51], [2.06, 1.37, 29.01], [4.15, 3.98, 29.02], [2.07, 3.98, 27.67], [4.15, 2.68, 26.94], [4.15, 0.07, 26.95], [2.07, 1.37, 26.22], [2.07, 3.98, 24.87], [4.15, 1.37, 24.86], [2.07, 1.36, 23.53], [4.15, 0.07, 22.77], [4.15, 2.67, 22.78], [2.07, 3.98, 22.07], [2.07, 1.34, 20.73], [4.15, 3.98, 20.71]], "largest_force_eV_per_A": 0.031}, "run_times": ["structure search with the learned potential PET-MAD and D3 (42 atoms): 89 s on 16 vCPUs (Intel Xeon).", "r²SCAN+rVV10 relaxation of a slab in our DFT code, 7 runs (18 to 42 atoms): 34 to 212 s each on 16 vCPUs (AMD EPYC, Intel Xeon).", "r²SCAN+rVV10 single point of a slab in our DFT code, 7 runs (18 to 42 atoms): 22 to 161 s each on 16 vCPUs (AMD EPYC, Intel Xeon)."]}